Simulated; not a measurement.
{"material": "amorphous SiO₂/largely crystalline HfO₂ with an oxide layer of 75% Na and 25% Ga", "family": "dipole layers between amorphous silica and largely crystalline hafnia", "design": {"dopant": "Ga", "codopant": "Na", "share": 75}, "added_cations_1e14_per_cm2": {"Ga": 1.81, "Na": 5.44}, "method": "Learned potentials made this structure. NEP89 quenched the two films, and PET-MAD relaxed them, and then, with every mass set to 25 u, melted the middle of the stack at 5000 K, held it at 3200 K for 4.5 ps, cooled it to 1400 K in 9 ps and then to 100 K, and relaxed it. r²SCAN at 500 eV (PAW, Γ point, dipole correction) then relaxed it for up to 12 steps, towards 0.12 eV/Å. Atoms tagged 0 stayed where the potentials put them, and those tagged 2 moved as one body. The undoped stacks' and crystalline oxides' values were calculated beforehand in the DFT code, with the same PAW files. A threshold shift is the vacuum step of a blank, which is the same stack with a layer of HfO₂, less this stack's.", "check_against_measurements": "This method missed its check: for six elements, differences between mean shifts were 0.32 V off, where 0.25 was allowed and predicting no change gives 0.44. That supports a large change's direction, and not its size. The other quantities are unchecked. No measured shift was compared for Ga. No measured shift was compared for Na.", "limits": "There is no silicon channel, gate metal or fixed charge, and the layer was put at the interface by hand. The potentials have no explicit long-range electrostatics. PET-MAD's energies favour large dipoles more than r²SCAN's do, so it probably exaggerates differences between layers. The slab's free faces can set its gap. The melt's height is fixed by an assumed volume for each oxide, which the added thickness mostly repeats.", "note": "This is one small glass. Its step scatters from glass to glass by 0.6 to 1.2 V, depending on the layer, so only the mean of many is a prediction. A state's shares are as the DFT code divides it among the atoms, and another division would give other shares.", "zero_of_the_shifts": "The blank only adds HfO₂ to HfO₂, which should shift nothing, yet its vacuum step lies 0.26 ± 0.05 V from that of the stack with no layer, for an unknown cause. So the zero of these shifts is unsure by about that much, and those from the blank were mostly more negative than the measured ones.", "threshold_shift_of_all_cells_V": {"mean": -1.174, "standard_error": 0.081, "cells": 125, "mean_from_the_stack_with_no_layer": -0.91}, "r2SCAN": {"vacuum_step_hafnia_less_silica_eV": -1.157, "slab_gap_eV": 4.208, "highest_filled_state_shares": {"O": 0.95, "Si": 0.0, "Hf": 0.04, "Na": 0.01, "Ga": 0.01}, "lowest_empty_state_shares": {"O": 0.52, "Si": 0.02, "Hf": 0.28, "Na": 0.09, "Ga": 0.09}, "threshold_shift_V": -0.257, "largest_force_left_eV_per_angstrom": 0.043, "dopants": {"Ga": {"effective_coordination_number": 3.96, "oxygen_bond_angstrom": 1.866, "share_of_its_oxygens_on_Si": 0.12, "share_of_its_oxygens_on_Hf": 0.88}, "Na": {"effective_coordination_number": 3.65, "oxygen_bond_angstrom": 2.343, "share_of_its_oxygens_on_Si": 0.5, "share_of_its_oxygens_on_Hf": 0.56}}, "Si_O_Si_bridges": 45, "oxygens_on_one_Si": 6, "O_O_bonds": 0}, "structure_from_the_learned_potentials": {"cell_angstrom": [10.5, 10.5, 28.0], "elements": "O O O O O Si Si O Si Si Si O Si Si O O O Si O Si Si O O Si Si Si O O O O O Si O O O O O O O O Si O O O Si O O O O O O O O Si O O O Si Si O Si Si Si O Si O Si O O O O O Hf O O O Hf O Hf O O O O O O O Hf O O O Hf Hf O O O O Hf O O O O O O Hf Hf O Hf O Hf O O Hf O O Hf Hf O O Hf O Hf O Hf O Hf O Hf O O Hf O Hf O O Hf O O O O O O O Hf Hf O O Na O Na Na Na O O Na Ga Ga Na O", "tags": "10101100000011110010110100110001001100111010000101011100101101001011011021122222121211221221222121211111111222211122211221121112221212122121121111111111111111", "positions_angstrom": [[9.945, 7.61, 10.689], [6.463, 9.793, 5.172], [8.446, 5.962, 12.155], [7.145, 3.904, 5.553], [6.081, 4.824, 12.37], [9.342, 0.842, 8.942], [5.062, 9.721, 6.01], [4.737, 3.018, 6.096], [2.286, 0.317, 6.09], [1.471, 7.931, 7.359], [6.609, 5.971, 8.446], [3.157, 4.156, 7.826], [1.915, 4.751, 11.933], [9.81, 6.087, 11.238], [1.269, 8.148, 8.939], [1.417, 3.418, 12.622], [5.326, 6.929, 8.071], [5.747, 4.28, 6.288], [3.412, 5.085, 12.561], [3.699, 2.698, 7.286], [0.423, 8.803, 10.134], [4.552, 3.081, 11.041], [3.79, 0.089, 5.454], [4.654, 3.966, 12.437], [8.681, 3.822, 6.121], [6.807, 9.943, 8.44], [10.001, 10.083, 9.74], [4.11, 8.764, 11.333], [4.597, 8.189, 5.901], [6.177, 4.528, 7.839], [0.676, 4.201, 8.465], [3.822, 2.047, 10.01], [8.748, 3.639, 7.741], [8.982, 10.395, 5.233], [0.634, 5.832, 12.175], [6.876, 5.758, 9.998], [1.889, 9.407, 6.802], [8.011, 6.479, 7.725], [9.695, 2.258, 9.68], [7.711, 0.719, 8.919], [2.124, 4.063, 9.087], [4.516, 2.015, 8.505], [7.931, 8.281, 13.88], [9.978, 0.842, 7.45], [9.97, 1.032, 5.834], [5.452, 10.163, 7.55], [8.366, 7.775, 5.41], [2.312, 2.584, 9.724], [2.732, 6.909, 7.107], [1.506, 9.299, 11.241], [0.962, 0.732, 5.226], [2.797, 10.384, 13.135], [3.599, 0.595, 10.645], [3.001, 9.933, 11.629], [9.45, 2.54, 5.474], [2.49, 1.681, 6.964], [6.217, 7.4, 11.815], [7.912, 9.303, 5.751], [5.73, 8.845, 11.308], [6.366, 9.19, 9.831], [9.066, 6.73, 6.465], [6.894, 5.982, 11.593], [4.341, 6.862, 6.762], [4.889, 5.607, 5.856], [7.058, 9.63, 13.9], [9.337, 5.275, 5.783], [9.737, 3.752, 9.023], [6.211, 9.862, 12.488], [0.046, 7.358, 6.795], [2.223, 5.063, 10.337], [9.519, 4.901, 10.156], [7.828, 9.237, 7.385], [9.639, 9.391, 21.288], [1.227, 0.684, 17.069], [6.926, 2.506, 18.981], [0.252, 0.641, 21.008], [6.97, 7.641, 22.378], [5.819, 2.391, 22.818], [4.379, 2.389, 21.298], [3.011, 9.383, 22.76], [9.177, 9.455, 19.079], [0.567, 5.892, 22.824], [1.669, 6.026, 18.132], [5.819, 5.894, 22.818], [4.14, 2.324, 19.11], [4.128, 3.953, 16.996], [6.971, 4.142, 22.384], [3.01, 5.886, 22.772], [4.074, 9.413, 19.046], [0.252, 4.14, 21.011], [9.636, 2.392, 21.29], [2.932, 7.589, 18.654], [2.974, 0.64, 20.813], [5.499, 4.139, 21.002], [3.01, 2.382, 22.777], [9.456, 2.362, 19.071], [9.638, 5.892, 21.286], [1.66, 2.456, 18.766], [0.567, 2.389, 22.828], [6.914, 5.963, 19.027], [7.176, 6.399, 15.941], [4.705, 3.117, 13.763], [10.342, 5.99, 15.21], [8.89, 7.33, 15.33], [8.054, 4.235, 18.698], [10.333, 8.949, 15.342], [2.76, 0.682, 18.546], [5.5, 7.638, 20.992], [4.382, 5.887, 21.297], [2.977, 7.627, 20.812], [8.258, 2.395, 22.756], [8.255, 7.512, 18.788], [1.581, 9.065, 18.354], [1.457, 3.935, 16.714], [1.719, 7.637, 22.397], [1.717, 4.136, 22.404], [8.227, 4.141, 20.799], [8.07, 0.382, 13.973], [5.542, 2.412, 17.461], [8.227, 0.645, 20.798], [6.968, 0.642, 22.381], [4.135, 5.859, 19.083], [0.145, 2.453, 17.251], [8.258, 9.392, 22.748], [10.478, 9.546, 17.193], [9.406, 5.866, 19.242], [5.229, 9.467, 17.036], [2.974, 4.129, 20.82], [0.568, 9.389, 22.825], [4.384, 9.388, 21.29], [6.749, 2.091, 15.87], [1.719, 0.637, 22.399], [9.091, 0.641, 17.029], [0.255, 7.642, 21.003], [2.815, 4.13, 18.455], [5.819, 9.391, 22.811], [8.259, 5.895, 22.75], [4.158, 7.601, 17.003], [8.229, 7.639, 20.796], [6.588, 8.136, 17.819], [4.032, 0.717, 16.961], [5.497, 0.641, 20.996], [5.754, 6.151, 17.414], [8.052, 0.809, 18.782], [6.366, 0.319, 17.941], [5.961, 9.623, 15.147], [0.955, 1.375, 13.394], [6.538, 4.263, 17.291], [6.517, 4.159, 14.878], [1.441, 8.585, 13.804], [2.937, 3.84, 14.958], [9.965, 2.334, 15.239], [9.434, 4.22, 17.242], [10.204, 4.17, 13.931], [8.371, 1.44, 15.381], [0.302, 5.48, 16.948], [4.653, 0.898, 14.059], [9.542, 7.592, 17.264]]}, "structure_after_r2SCAN": {"cell_angstrom": [10.5, 10.5, 28.0], "elements": "O O O O O Si Si O Si Si Si O Si Si O O O Si O Si Si O O Si Si Si O O O O O Si O O O O O O O O Si O O O Si O O O O O O O O Si O O O Si Si O Si Si Si O Si O Si O O O O O Hf O O O Hf O Hf O O O O O O O Hf O O O Hf Hf O O O O Hf O O O O O O Hf Hf O Hf O Hf O O Hf O O Hf Hf O O Hf O Hf O Hf O Hf O Hf O O Hf O Hf O O Hf O O O O O O O Hf Hf O O Na O Na Na Na O O Na Ga Ga Na O", "tags": "10101100000011110010110100110001001100111010000101011100101101001011011021122222121211221221222121211111111222211122211221121112221212122121121111111111111111", "positions_angstrom": [[9.94, 7.648, 10.657], [6.463, 9.793, 5.172], [8.489, 6.018, 12.146], [7.145, 3.904, 5.553], [6.132, 4.868, 12.334], [9.337, 0.852, 8.942], [5.062, 9.721, 6.01], [4.737, 3.018, 6.096], [2.286, 0.317, 6.09], [1.471, 7.931, 7.359], [6.609, 5.971, 8.446], [3.157, 4.156, 7.826], [1.986, 4.824, 11.862], [9.834, 6.124, 11.194], [1.278, 8.155, 8.934], [1.512, 3.484, 12.545], [5.326, 6.929, 8.071], [5.747, 4.28, 6.288], [3.484, 5.166, 12.484], [3.699, 2.698, 7.286], [0.436, 8.83, 10.121], [4.586, 3.137, 10.983], [3.79, 0.089, 5.454], [4.702, 4.018, 12.373], [8.681, 3.822, 6.121], [6.807, 9.943, 8.44], [10.01, 10.098, 9.724], [4.128, 8.768, 11.277], [4.597, 8.189, 5.901], [6.177, 4.528, 7.839], [0.676, 4.201, 8.465], [3.832, 2.073, 10.007], [8.748, 3.639, 7.741], [8.982, 10.395, 5.233], [0.688, 5.887, 12.084], [6.896, 5.81, 9.996], [1.889, 9.407, 6.802], [8.011, 6.479, 7.725], [9.692, 2.268, 9.679], [7.706, 0.722, 8.919], [2.129, 4.076, 9.075], [4.516, 2.015, 8.505], [8.115, 8.559, 13.604], [9.978, 0.842, 7.45], [9.97, 1.032, 5.834], [5.452, 10.163, 7.55], [8.366, 7.775, 5.41], [2.319, 2.61, 9.734], [2.732, 6.909, 7.107], [1.535, 9.326, 11.207], [0.962, 0.732, 5.226], [2.86, 10.367, 13.115], [3.623, 0.624, 10.64], [3.034, 9.943, 11.602], [9.45, 2.54, 5.474], [2.49, 1.681, 6.964], [6.248, 7.455, 11.844], [7.912, 9.303, 5.751], [5.746, 8.868, 11.26], [6.386, 9.127, 9.777], [9.066, 6.73, 6.465], [6.933, 6.047, 11.584], [4.341, 6.862, 6.762], [4.889, 5.607, 5.856], [7.202, 9.88, 13.651], [9.337, 5.275, 5.783], [9.736, 3.757, 9.021], [6.239, 10.0, 12.31], [0.046, 7.358, 6.795], [2.282, 5.126, 10.268], [9.515, 4.924, 10.138], [7.828, 9.237, 7.385], [9.824, 9.653, 20.983], [1.388, 0.955, 16.779], [7.107, 2.772, 18.679], [0.437, 0.903, 20.703], [7.156, 7.902, 22.074], [6.004, 2.653, 22.513], [4.565, 2.651, 20.994], [3.196, 9.644, 22.456], [9.37, 9.713, 18.794], [0.752, 6.153, 22.519], [1.84, 6.315, 17.849], [6.005, 6.156, 22.513], [4.314, 2.578, 18.824], [4.247, 4.153, 16.706], [7.156, 4.403, 22.079], [3.195, 6.147, 22.467], [4.256, 9.669, 18.756], [0.438, 4.401, 20.706], [9.821, 2.653, 20.986], [3.103, 7.848, 18.365], [3.159, 0.901, 20.508], [5.684, 4.401, 20.697], [3.196, 2.643, 22.472], [9.628, 2.621, 18.763], [9.823, 6.153, 20.982], [1.836, 2.701, 18.49], [0.752, 2.65, 22.523], [7.105, 6.225, 18.738], [7.387, 6.678, 15.693], [4.752, 3.172, 13.694], [10.574, 6.287, 14.943], [9.079, 7.593, 15.038], [8.206, 4.496, 18.39], [10.494, 9.238, 15.048], [2.924, 0.931, 18.247], [5.686, 7.899, 20.688], [4.567, 6.149, 20.993], [3.162, 7.889, 20.507], [8.443, 2.656, 22.451], [8.44, 7.775, 18.493], [1.78, 9.343, 18.049], [1.588, 4.213, 16.489], [1.904, 7.898, 22.092], [1.903, 4.398, 22.099], [8.412, 4.403, 20.494], [8.161, 0.673, 13.645], [5.697, 2.66, 17.182], [8.412, 0.907, 20.494], [7.153, 0.903, 22.076], [4.318, 6.116, 18.784], [0.309, 2.715, 16.991], [8.443, 9.653, 22.444], [10.651, 9.811, 16.902], [9.603, 6.124, 18.919], [5.399, 9.718, 16.802], [3.16, 4.39, 20.515], [0.753, 9.65, 22.52], [4.569, 9.649, 20.985], [6.953, 2.329, 15.648], [1.905, 0.899, 22.094], [9.224, 0.837, 16.738], [0.44, 7.903, 20.698], [2.987, 4.384, 18.179], [6.004, 9.653, 22.506], [8.444, 6.157, 22.446], [4.326, 7.861, 16.716], [8.414, 7.901, 20.491], [6.753, 8.403, 17.573], [4.192, 0.965, 16.657], [5.682, 0.903, 20.692], [5.93, 6.433, 17.143], [8.215, 1.065, 18.49], [6.503, 0.576, 17.722], [6.166, 9.866, 14.938], [1.018, 1.391, 13.384], [6.658, 4.54, 17.01], [6.664, 4.362, 14.646], [1.618, 8.459, 13.706], [2.992, 3.976, 14.761], [10.143, 2.514, 15.0], [9.563, 4.485, 16.91], [10.304, 4.352, 13.805], [8.536, 1.645, 15.105], [0.445, 5.76, 16.706], [4.647, 0.99, 14.02], [9.716, 7.87, 16.965]]}, "run_times": ["melt and quench of 2 cells with the learned potential PET-MAD, 64 runs (158 atoms): 2,685 to 6,241 s each on 4 vCPUs (AMD EPYC, Intel Xeon).", "r²SCAN relaxation, 125 runs (158 atoms): 138 to 780 s each on 16 vCPUs (AMD EPYC, Intel Xeon).", "HSE06 single point, 4 runs (158 atoms): 514 to 1,085 s each on 16 vCPUs (AMD EPYC, Intel Xeon)."]}